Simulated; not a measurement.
{"formula": "Ba2TaSe2S2", "space_group": "I4/mmm", "property": "magnetic moments under pressure", "method": {"name": "r²SCAN+rVV10, from cells of slightly less and more volume with the shape and atoms relaxed, at 0 K", "program": "dft", "known_error": "In our tests of r²SCAN on three strongly magnetic metals, the net moment's fall with pressure was within 12% of the measured one in two of them, but three times too small in YFe₂, and in 29 crystals whose d ln m/d ln V was 1 or more, another meta-GGA found no magnetic order in half, and typically differed by a factor of two in the rest."}, "notes": ["The values leave out spin–orbit coupling.", "The remaining notes are on the crystal's structure and ground state.", "r²SCAN+rVV10 can give a metal moments that are too large, or that the real one lacks, and can choose the wrong order."], "structure": {"cell": {"a": 4.805, "c": 16.368}, "sites": [["Ba", "4e", 0, 0, 0.3607], ["Ta", "2a", 0, 0, 0], ["Se", "4e", 0, 0, 0.1635], ["S", "4c", 0, 0.5, 0]], "relaxed_in": "r²SCAN+rVV10", "starting_structure": "a guess, made by putting other elements into another crystal's structure, and relaxing or resizing it with learned potentials"}, "values": {"log_moment_slope_with_log_volume": 1.3, "hydrostatic_bulk_modulus_GPa": 64.0}, "ground_state": {"method": "r²SCAN+rVV10", "program": "dft", "energy_above_hull_meV_per_atom": 16, "magnetic_order": "antiferromagnetic"}, "notes_on_the_results": {"notes": ["With 2% less and more volume (steps of 0.02 in ln V), and the shape and atoms relaxed, in the same magnetic order, the pressure changes by +1.35 and −1.21 GPa, which is a bulk modulus of 64.0 GPa. Each 1% of volume changes a by 0.27% and c by 0.46%.", "The integral of the spin density's size, which is 0.10 μB per atom, changes by −2.72% when squeezed and by +2.47% when stretched, so d ln m/d ln V is 1.30."]}, "run_times": {"this_property": ["r²SCAN+rVV10 relaxation in a fixed cell, 5 runs (14 atoms, 256 k-points, spin-polarised): from 16 s to 34 s (both of those: 2 steps) on 16 vCPUs, summing to 2.2 min."]}}